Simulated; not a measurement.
{"stack_from_the_bottom_up": "Ir(111) | 7 atomic planes of Ta(110) | Ir(111)", "subject": "The electrical resistance and the adhesion of a thin crystalline layer between two conductors, as at the floor of a via in a chip's wiring.", "series": ["Conductors on both sides of 7 atomic planes of Ta(110) (what changes is the conductor, and with it the match of the lattices)", "Films of Ta(110) between two crystals of Ir(111) (what changes is the film's thickness)"], "method": {"structure": "Plane-wave PAW r²SCAN in our DFT code, at 0 K, with a smooth cutoff centred on 570 eV and no spin–orbit coupling. The slab has 95 atoms and 38 Å², with vacuum beyond it and a dipole correction. Its crystals share one plane lattice, at which each bulk was relaxed along the normal. Each lead's outer planes keep that bulk's spacing, and the upper ones move as one block. The rest was relaxed with 20 k-points in the plane and 0.2 eV of Gaussian smearing, without spin.", "search": "The learned potentials PET-MAD-XS and PET-MAD proposed forms, in 360 relaxations and short anneals. Those varied each crystal's translation and twin, and the number of each lead's atoms at its face (by whole formula units), which come from or go to its bulk. 2 of 2 independent searches ended within 0.01 J/m² of PET-MAD's lowest. r²SCAN relaxed 5 forms, and the lowest that kept both leads' crystals whole is given. The faces, their terminations and orientation, and the repeat were chosen, and not searched. The interfaces were kept sharp, so mixing and reaction weren't tried.", "resistance": "Landauer transmission at zero bias between two semi-infinite perfect crystals, from plane-wave PAW DFT in our DFT code, in r²SCAN, PBEsol, LAK (the meta-GGA of Lebeda, Aschebrock and Kümmel) and PBEsol+SOC (with spin–orbit coupling), all on one structure. The junction's potential comes from a slab of 155 atoms, with about 15 Å or more of each crystal, k-points that span 38 Å or more, a Gaussian smearing of 0.1 eV and no search for lower electronic states. Each crystal's potential comes from a bulk run of its own. The plane waves fade out smoothly around 570 eV in r²SCAN, 330 eV in PBEsol, 570 eV in LAK and 330 eV in PBEsol+SOC. The conductance per area, G, is averaged over the electrons' energies at 300 K, with the atoms at rest, and is summed over 128 inequivalent k-points in r²SCAN, on a fixed mesh of 18×14. With G₁ and G₂ the perfect crystals' ballistic conductances, the specific resistance is 1/G − (1/G₁ + 1/G₂)/2, a formula that takes the arriving electrons' directions to be randomised. 1 fΩ m² is 10⁻¹⁵ Ω m².", "adhesion": "The work of adhesion parts two materials. A bare lead is left with a perfect, pure face, for which any atoms come from or go to its bulk, and a film stays on its other side. The stack has the same layers from both ends, so only its upper side was parted. Each half keeps the stack's plane lattice, and was shaken and relaxed by r²SCAN, with no search for reconstructions. The energies are single points with 42 k-points and 0.15 eV of smearing, extrapolated to none, each with a search for lower electronic states, which tries other magnetic orders in r²SCAN only. PBEsol and RPBE use r²SCAN's structures, scaled evenly to their own mean volume of the two leads."}, "checks_and_errors": {"resistance": "This method missed its lab check. On sharp joins of 27 pairs of elemental metals, the main method differed from the resistances measured in cold, mostly sputtered multilayers by a factor of 1.8 on average, with 16 too high, and several off by over threefold. A magnet counted by a quarter of the sum of its two spins' resistances. Without the 4 pairs that mix most in those samples the mean factor was 1.6. Where two pairs' measurements differ by over 75%, it ordered them rightly 83% of the time. Through a layer of h-BN it was many orders of magnitude under the one measurement, whose transferred sheet may not have been in clean contact. We found no usable measurement for a conducting liner, a residue or a compound's join. As a second code, SIESTA with TBtrans repeated 88 of our smaller junctions in PBEsol, on the same structures and by the same formula. Of those, 53 had a liner or residue, and 81 were drawn at random. It gave no result on 2 more. It hadn't finished 2 more. Our DFT code's whole resistance differed from SIESTA's by a median 1.9%, and by at most 17%.", "adhesion": "Works of adhesion missed our lab check, on 12 similar pairs, nearly all with Cu. Clean cells at 0 K differed from the measurements, most of which were made hot, by 99% of their size on average (10 too high).", "our_tests_of_these_stacks": "In 12 stacks, longer leads with refined k-points moved the resistance by under 4%, but by 9% through graphene. In eight, denser k-points moved the work by under 1%. Relaxing 4 Å more of each lead moved the work by up to 3%, and the resistance by up to 4% in six joins and by 5, 9 and 21% through three crystalline films. In 11 such stacks drawn at random, a search of twice the effort from another seed found a form over 0.01 J/m² lower once, by 0.08 J/m². The match matters more: Mo(001) | TiN(001) | Mo(001) had about three times the resistance and twice the adhesion with Mo[100] along TiN[110], atom for atom, as with their cube axes aligned, at 8:9 cells.", "limits": "The film has no vacancies or grain boundaries, and its atoms are at rest, so it lacks a real film's own resistivity, and its resistance needn't rise with its thickness. A real liner is often amorphous, off its formula or oxidised. A small repeat has no widely spaced misfit dislocations, and fixes the crystals' orientation and strain."}, "layers_in_r²SCAN": {"lower Ir": {"crystal": "fcc", "surface_cells": 6, "principal_strains_in_the_plane_percent": [0.4, -0.3], "strain_along_the_normal_percent": 0.0}, "Ta": {"crystal": "bcc", "surface_cells": 5, "principal_strains_in_the_plane_percent": [0.5, -0.9], "height_from_its_lowest_atom_to_its_highest_A": 14.07, "mean_and_largest_distance_of_an_atom_from_its_crystal's_site_A": [0.03, 0.11], "least_angle_between_its_closest_rows_and_those_of_the_crystal_below_deg": 19}, "upper Ir": {"crystal": "fcc", "surface_cells": 6, "principal_strains_in_the_plane_percent": [0.4, -0.3], "strain_along_the_normal_percent": 0.0, "least_angle_between_its_closest_rows_and_those_of_the_crystal_below_deg": 19, "orientation": "the lower lead's, turned by 180° about the normal"}, "atoms_added_to_the_lower_and_the_upper_lead's_perfect_face": [0, 0]}, "resistance": {"by_method": {"r²SCAN": {"specific_resistance_fOhm_m2": 1.49, "conductance_per_fOhm_m2": 0.4958, "perfect_crystal's_ballistic_conductance_per_fOhm_m2": 1.9, "percent_of_channels_reflected": 73.9, "change_in_the_resistance_on_every_other_k_point_percent": 0.3}, "PBEsol": {"specific_resistance_fOhm_m2": 1.39, "conductance_per_fOhm_m2": 0.5232, "perfect_crystal's_ballistic_conductance_per_fOhm_m2": 1.92, "percent_of_channels_reflected": 72.7, "change_in_the_resistance_on_every_other_k_point_percent": -1.6}, "LAK": {"specific_resistance_fOhm_m2": 1.57, "conductance_per_fOhm_m2": 0.4755, "perfect_crystal's_ballistic_conductance_per_fOhm_m2": 1.86, "percent_of_channels_reflected": 74.4, "change_in_the_resistance_on_every_other_k_point_percent": 1.1}, "PBEsol+SOC": {"specific_resistance_fOhm_m2": 1.51, "conductance_per_fOhm_m2": 0.4853, "perfect_crystal's_ballistic_conductance_per_fOhm_m2": 1.8, "percent_of_channels_reflected": 73.1, "change_in_the_resistance_on_every_other_k_point_percent": -2.9}}, "range_across_methods_as_percent_of_their_mean": 11.8, "what_it_adds_to_a_via_of_10_by_10_nm_in_r²SCAN_ohm": 14.9}, "adhesion": {"Ta | upper Ir": {"work_of_adhesion_J_m2": {"r²SCAN": 5.7, "PBEsol": 5.75, "RPBE": 4.86}, "work_functions_of_the_parted_faces_in_r²SCAN_eV": {"lower half": 4.85, "upper half": 5.56}}}, "with_copper_for_comparison": {"Cu(111) | 7 atomic planes of Ta(110) | Cu(111)": {"specific_resistance_fOhm_m2": {"r²SCAN": 1.42, "PBEsol": 1.27, "LAK": 1.7}, "work_of_adhesion_J_m2": {"r²SCAN": 3.49, "PBEsol": 3.61, "RPBE": 2.77}}}, "bonds_and_charges_in_r²SCAN": {"lower Ir | Ta": {"spacing_of_the_two_first_layers_A": 2.3, "their_ranges_of_heights_A": [0.15, 0.04], "pairs_of_the_two_materials": {"Ir-Ta": {"shortest_A": 2.51, "within_3.43_A": {"per_nm2": 44.2, "mean_A": 2.9}}}, "atoms_at_the_interface": {"lower Ir": {"Ir": {"atoms": 6, "mean_bader_charge_e": -0.43}}, "Ta": {"Ta": {"atoms": 5, "mean_bader_charge_e": 0.49}}}}, "Ta | upper Ir": {"spacing_of_the_two_first_layers_A": 2.3, "their_ranges_of_heights_A": [0.04, 0.14], "pairs_of_the_two_materials": {"Ta-Ir": {"shortest_A": 2.51, "within_3.43_A": {"per_nm2": 44.2, "mean_A": 2.9}}}, "atoms_at_the_interface": {"Ta": {"Ta": {"atoms": 5, "mean_bader_charge_e": 0.49}}, "upper Ir": {"Ir": {"atoms": 6, "mean_bader_charge_e": -0.43}}}}, "the leads' deeper relaxed planes": {"lower Ir": {"Ir": {"atoms": 12, "mean_bader_charge_e": 0.0}}, "upper Ir": {"Ir": {"atoms": 12, "mean_bader_charge_e": 0.0}}}, "net_bader_charge_e_per_nm2": {"lower Ir": -6.7, "Ta": 13.4, "upper Ir": -6.7}}, "structure": {"about": "The relaxed slab. Its first 12 atoms and its next 12 are perfect crystal, which the lower and the upper lead continue.", "cell_A": [[5.4519, 0.0, 0.0], [1.4045, 7.0578, 0.0], [0.0, 0.0, 50.0]], "atoms_A": [["Ir", 5.461, 3.131, 8.719], ["Ir", 4.112, 5.484, 8.719], ["Ir", 1.358, 0.779, 8.719], ["Ir", 2.735, 3.131, 8.719], ["Ir", 1.386, 5.484, 8.719], ["Ir", 4.084, 0.779, 8.719], ["Ir", 4.1, 3.914, 6.5], ["Ir", 2.751, 6.267, 6.5], ["Ir", 5.45, 1.562, 6.5], ["Ir", 1.374, 3.914, 6.5], ["Ir", 5.477, 6.267, 6.5], ["Ir", 2.724, 1.562, 6.5], ["Ir", 0.53, 0.286, 40.713], ["Ir", 3.283, 4.991, 40.713], ["Ir", 4.633, 2.639, 40.713], ["Ir", 3.256, 0.286, 40.713], ["Ir", 6.009, 4.991, 40.713], ["Ir", 1.907, 2.639, 40.713], ["Ir", 4.621, 1.069, 42.932], ["Ir", 1.923, 5.774, 42.932], ["Ir", 3.272, 3.422, 42.932], ["Ir", 1.895, 1.069, 42.932], ["Ir", 4.649, 5.774, 42.932], ["Ir", 5.998, 3.422, 42.932], ["Ir", 4.045, 0.735, 15.406], ["Ir", 2.809, 3.114, 15.404], ["Ir", 1.429, 5.424, 15.317], ["Ir", 1.272, 0.809, 15.468], ["Ir", 5.454, 3.181, 15.423], ["Ir", 4.126, 5.567, 15.364], ["Ir", 2.719, 1.554, 13.162], ["Ir", 1.403, 3.886, 13.116], ["Ir", 5.51, 6.256, 13.116], ["Ir", 5.433, 1.586, 13.133], ["Ir", 4.114, 3.941, 13.13], ["Ir", 2.75, 6.291, 13.13], ["Ir", 1.367, 2.338, 10.913], ["Ir", 5.482, 4.697, 10.915], ["Ir", 2.722, -0.006, 10.912], ["Ir", 4.085, 2.35, 10.915], ["Ir", 2.749, 4.704, 10.915], ["Ir", 5.447, 0.005, 10.915], ["Ta", 6.578, 6.166, 17.694], ["Ta", 2.311, 0.383, 17.723], ["Ta", 4.708, 1.853, 17.684], ["Ta", 1.63, 3.297, 17.681], ["Ta", 4.145, 4.579, 17.693], ["Ta", 5.131, 6.787, 20.045], ["Ta", 0.743, 1.137, 20.054], ["Ta", 3.171, 2.558, 20.034], ["Ta", 5.646, 3.96, 20.034], ["Ta", 2.654, 5.377, 20.016], ["Ta", 2.226, 0.442, 22.361], ["Ta", 4.685, 1.851, 22.371], ["Ta", 1.691, 3.257, 22.357], ["Ta", 4.151, 4.673, 22.357], ["Ta", 6.62, 6.08, 22.36], ["Ta", 0.727, 1.143, 24.724], ["Ta", 3.191, 2.555, 24.72], ["Ta", 5.651, 3.967, 24.714], ["Ta", 2.66, 5.375, 24.716], ["Ta", 5.123, 6.79, 24.712], ["Ta", 4.679, 1.847, 27.078], ["Ta", 1.697, 3.254, 27.073], ["Ta", 4.158, 4.675, 27.073], ["Ta", 6.618, 6.082, 27.064], ["Ta", 2.22, 0.433, 27.078], ["Ta", 3.182, 2.551, 29.418], ["Ta", 5.66, 3.961, 29.39], ["Ta", 2.675, 5.369, 29.381], ["Ta", 5.103, 6.789, 29.4], ["Ta", 0.723, 1.134, 29.399], ["Ta", 1.656, 3.338, 31.741], ["Ta", 4.242, 4.614, 31.713], ["Ta", 6.639, 6.082, 31.751], ["Ta", 2.155, 0.471, 31.753], ["Ta", 4.673, 1.752, 31.739], ["Ir", 5.972, 4.949, 34.026], ["Ir", 1.948, 2.58, 34.115], ["Ir", 3.331, 0.269, 34.025], ["Ir", 3.197, 5.02, 33.97], ["Ir", 4.646, 2.724, 34.072], ["Ir", 0.525, 0.337, 34.013], ["Ir", 4.644, 5.767, 36.271], ["Ir", 6.03, 3.412, 36.317], ["Ir", 1.924, 1.042, 36.318], ["Ir", 1.906, 5.801, 36.3], ["Ir", 3.269, 3.447, 36.303], ["Ir", 4.634, 1.097, 36.302], ["Ir", 3.292, 6.551, 38.52], ["Ir", 4.646, 4.207, 38.521], ["Ir", 0.55, 1.852, 38.517], ["Ir", 6.011, 6.563, 38.517], ["Ir", 1.919, 4.218, 38.518], ["Ir", 3.27, 1.859, 38.518]]}, "run_times": ["r²SCAN relaxation of a bulk crystal, in our DFT code, 2 runs (1 atoms): 6 to 7 s each on 8 vCPUs (AMD EPYC).", "r²SCAN relaxation of the bulk crystals on their common plane lattice, in our DFT code (1 atoms): 123 s on 8 vCPUs (AMD EPYC).", "search for the stack's forms with the learned potentials PET-MAD-XS and PET-MAD, 2 runs (95 atoms): 461 to 480 s each on 16 vCPUs (AMD EPYC).", "r²SCAN relaxation of the stack, in our DFT code, 5 runs (95 atoms): 1,349 to 3,541 s each on 16 vCPUs (AMD EPYC, Intel Xeon).", "r²SCAN single point, in our DFT code, in which at least one calculation stopped for want of memory, 2 runs: 1,041 to 2,242 s each on 16 vCPUs (Intel Xeon).", "r²SCAN single point, in our DFT code (95 atoms): 1,941 s on 32 vCPUs (AMD EPYC).", "r²SCAN relaxation of one of the parted halves, in our DFT code, 2 runs (30 to 65 atoms): 79 to 807 s each on 16 vCPUs (AMD EPYC, Intel Xeon).", "r²SCAN single point, in our DFT code (65 atoms): 70 s on one H100.", "PBEsol relaxation of a bulk crystal, in our DFT code (1 atoms): 5 s on 8 vCPUs (AMD EPYC).", "PBEsol single point, in our DFT code, in which at least one calculation stopped for want of memory, 2 runs: 353 to 943 s each on 16 vCPUs (AMD EPYC, Intel Xeon).", "PBEsol single point, in our DFT code, 2 runs (65 to 95 atoms): 37 to 59 s each on one H100.", "RPBE relaxation of a bulk crystal, in our DFT code (1 atoms): 5 s on 8 vCPUs (AMD EPYC).", "RPBE single point, in our DFT code, in which at least one calculation stopped for want of memory, 2 runs: 408 to 764 s each on 16 vCPUs (AMD EPYC, Intel Xeon).", "RPBE single point, in our DFT code, 2 runs (65 to 95 atoms): 47 to 52 s each on one H100.", "r²SCAN single point, in our DFT code (30 atoms): 569 s on 16 vCPUs (AMD EPYC).", "PBEsol single point, in our DFT code (30 atoms): 296 s on 16 vCPUs (Intel Xeon).", "RPBE single point, in our DFT code (30 atoms): 357 s on 16 vCPUs (AMD EPYC).", "r²SCAN transmission in our DFT code (155 atoms): 85 s on one H100.", "PBEsol transmission in our DFT code (155 atoms): 64 s on one H100.", "LAK transmission in our DFT code (155 atoms): 92 s on one H100.", "PBEsol+SOC transmission in our DFT code (155 atoms): 321 s on one H100."]}